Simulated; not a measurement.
{"formula": "Hf2CuAuGa2", "space_group": "P3m1", "property": "orbital make-up of the electronic states", "method": {"name": "r²SCAN, with Löwdin's projections of the states", "program": "our DFT code", "known_error": "In our tests on 61 crystals, our DFT code and VASP agreed within 0.05 eV on a centre and 1 point on a share nine times in ten, but another choice of orbitals often changes a share by 10 to 60% of itself, and typically moves a centre by 0.1 eV, or by 0.3 for an early metal's d and 0.7 for a metal's p."}, "notes": ["Our DFT code projects the states on free atoms' orbitals, made orthogonal by Löwdin's method, and our own script averages over energy, so counts and shares are approximate.", "A shell's centre is the mean energy of the middle 80% of its filled states, over all its element's atoms, and its marks are the means around their 10% and 90% points. Its count includes its share of the bonds, so a formally empty shell has one too.", "Energies are from the Fermi level, and states are counted down to −12 eV, or −17 for Hf 5d, Ga 4s and Ga 4p. A shell may have gaps between its marks, so its centre is a mean and needn't be a level. Weight in a distant band can pull a mark far out, and the centre too.", "Densities of states are of both spins, and are converged to about 5%, except beside narrow peaks and in dips. Those at the Fermi level are averaged over about 0.1 eV, so beside a steep edge they take in its tail.", "The rest of the states lies in shells that aren't named, such as most elements' outer s, or in no orbital, as between the atoms. Most metals' empty p shells aren't projected on, so their neighbours' counts and shares take in part of that weight.", "These states are calculated without spin–orbit coupling, which would split Au 5d and Hf 5d."], "structure": {"cell": {"a": 4.248, "c": 6.586}, "sites": [["Hf", "1a", 0, 0, 0], ["Hf", "1a", 0, 0, 0.4857], ["Cu", "1b", "1/3", "2/3", 0.2054], ["Au", "1b", "1/3", "2/3", 0.7916], ["Ga", "1c", "2/3", "1/3", 0.2688], ["Ga", "1c", "2/3", "1/3", 0.6988]], "relaxed_in": "r²SCAN", "starting_structure": "a calculated one from the Open Quantum Materials Database"}, "values": {"filled_shells": {"Hf 5d": {"electrons_per_atom": 3.1, "centre_eV": -2.61, "lower_mark_eV": -6.8, "upper_mark_eV": -0.6}, "Cu 3d": {"electrons_per_atom": 9.6, "centre_eV": -3.57, "lower_mark_eV": -4.5, "upper_mark_eV": -2.6}, "Au 5d": {"electrons_per_atom": 9.4, "centre_eV": -5.85, "lower_mark_eV": -6.8, "upper_mark_eV": -4.1}, "Ga 4s": {"electrons_per_atom": 1.1, "centre_eV": -7.25, "lower_mark_eV": -9.6, "upper_mark_eV": -2.8}, "Ga 4p": {"electrons_per_atom": 2.6, "centre_eV": -3.25, "lower_mark_eV": -7.1, "upper_mark_eV": -1.0}}, "states_at_the_fermi_level_per_eV_per_atom": 0.24, "mean_states_per_eV_per_atom_in_ranges_from_the_fermi_level": {"−1.5 to 0 eV": 0.52, "−0.3 to 0 eV": 0.14, "0 to 0.3 eV": 0.34, "0 to 1.5 eV": 0.38}, "shares_at_the_fermi_level_percent": {"Hf 5d": 69, "Ga 4p": 14, "Cu 3d": 6, "Au 5d": 5, "Ga 4s": 1, "the rest": 5}, "states_at_the_fermi_level_per_eV_per_atom_of_its_element": {"Hf 5d": 0.49, "Cu 3d": 0.087, "Au 5d": 0.076, "Ga 4s": 0.006, "Ga 4p": 0.098}}, "ground_state": {"method": "r²SCAN", "program": "our DFT code", "energy_above_hull_meV_per_atom": 21, "magnetic_order": "none"}, "notes_on_the_results": {"notes": ["Within 1.5 eV of the Fermi level the density of states, per eV and atom and averaged over about 0.1 eV, is highest (0.90) at −1.40 eV. It stays above half of that from −2.18 to −0.43 eV, which reaches beyond those 1.5 eV. Within 1.5 eV of the Fermi level it is lowest (0.11) at −0.25 eV."]}, "run_times": {"this_property": ["Our DFT code, r²SCAN single point with density of states (6 atoms, 600 k-points, 3,240-point k-mesh for the density of states): 28 s on 16 vCPUs (AMD EPYC)."]}}